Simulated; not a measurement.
{"formula": "Hf4ZnC2N", "space_group": "R-3m", "property": "electric field gradients and quadrupole couplings", "method": {"name": "r²SCAN", "program": "dft", "known_error": "In our tests on 74 crystals, 83 quadrupole couplings of various elements lay typically 10% from the measured ones, and within 25% four times in five, though small ones can be far off."}, "notes": ["The gradients are for atoms at rest. Vzz is the tensor's principal value of largest size. A coupling is the size of eQVzz/h, for the isotope's tabulated quadrupole moment Q (Stone, IAEA, INDC(NDS)-0833, 2021). A site's number counts its element's sites in the structure's order.", "Spin–orbit coupling is left out, which can move the gradients at and beside Hf. In our tests it moved some heavy elements' by next to nothing, and Bi's in Bi₂Se₃ by over half."], "caution": "Some of these results are doubtful; see the notes after them.", "values": {"sites": {"Hf1": {"Vzz_1e21_V_per_m2": 1.35, "asymmetry": 0.0, "isotope": "177Hf", "quadrupole_coupling_size_MHz": 110, "highest_NQR_line_MHz": 23.5}, "Hf2": {"Vzz_1e21_V_per_m2": 12.7, "asymmetry": 0.0, "isotope": "177Hf", "quadrupole_coupling_size_MHz": 1035, "highest_NQR_line_MHz": 222}, "Zn": {"Vzz_1e21_V_per_m2": -8.48, "asymmetry": 0.0, "isotope": "67Zn", "quadrupole_coupling_size_MHz": 25.0, "highest_NQR_line_MHz": 7.51}, "C": {"Vzz_1e21_V_per_m2": 0.15, "asymmetry": 0.0}, "N": {"Vzz_1e21_V_per_m2": -0.79, "asymmetry": 0.0, "Vzz_axis": "along c", "isotope": "14N", "quadrupole_coupling_size_MHz": 0.388, "highest_NQR_line_MHz": 0.291}}}, "structure": {"cell": {"a": 3.25, "c": 36.529}, "sites": [["Hf", "6c", 0, 0, 0.1295], ["Hf", "6c", 0, 0, 0.3923], ["Zn", "3a", 0, 0, 0], ["C", "6c", 0, 0, 0.2392], ["N", "3b", 0, 0, 0.5]], "relaxed_in": "r²SCAN", "starting_structure": "a calculated one, made by putting other elements into a structure from the Materials Project or the Crystallography Open Database and relaxing it with the learned potential PET-OMat"}, "ground_state": {"method": "r²SCAN", "program": "dft", "energy_above_hull_meV_per_atom": 31, "magnetic_order": "none"}, "notes_on_the_results": {"notes": ["By Löwdin's projections, N's p orbital along the axis of Vzz holds 1.43 electrons, and the two across it 1.42 each on average. These counts move charge from anions to cations, so they compare only between sites with like neighbours, and to about 0.03 electron. In our tests an imbalance of under 0.2 electron followed the gradient poorly.", "At Hf1, Hf2, Zn and C, a coarser mesh of k-points may change the gradient by up to a quarter, or by 0.04 × 10²¹ V/m² where it is small."]}, "run_times": {"this_property": ["r²SCAN single point with electric field gradients, 2 runs (8 atoms): 11 s (2,000 k-points) and 26 s (4,563 k-points) on 16 vCPUs (AMD EPYC).", "r²SCAN single point (8 atoms, 1,024 k-points): 29 s on 4 vCPUs (AMD EPYC).", "Together these used 12 vCPU-minutes."]}}